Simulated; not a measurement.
{"material": "amorphous Si₆₅P₁₅Ca₁₀Y₁₀ oxide", "nominal_atomic_percent": {"Ca": 3.42, "O": 65.81, "P": 5.13, "Si": 22.22, "Y": 3.42}, "how_its_cells_were_made": "The learned potential PET-MAD-S 1.6 cooled 6 melts of about 100 atoms (starting temperature 3900 to 4300 K) at 85 to 95 K/ps, with its pressure corrected to DFT's, to 45% of their starting temperature, and then to 300 K in a few ps. VASP, in r²SCAN+rVV10 without spin, then relaxed each glass's atoms and volume at 0 K. Springs kept the hot anions from pairing. So fast a quench leaves more disorder than a real glass has, and the composition may really crystallise or unmix.", "cell": "Number 1 of 6. One cell's values scatter about the glass's.", "atoms_in_the_cell": {"Ca": 4, "O": 65, "P": 5, "Si": 22, "Y": 3}, "structure": {"method": "A learned potential's quench, last relaxed in r²SCAN+rVV10 by our DFT code.", "cubic_cell_side_angstrom": 11.175, "positions_angstrom": {"Ca": [[8.14, 9.92, 7.53], [4.52, 9.99, 0.89], [5.57, 4.38, 0.07], [2.2, 6.96, 8.04]], "O": [[5.05, 8.62, 2.81], [3.48, 1.22, 8.54], [2.22, 8.5, 1.06], [8.81, 6.53, 4.65], [10.84, 8.35, 0.31], [9.89, 2.38, 10.76], [7.8, 0.13, 3.17], [7.83, 1.2, 0.69], [10.46, 9.53, 8.15], [0.75, 3.16, 2.69], [5.6, 1.31, 5.78], [4.79, 0.45, 2.53], [10.01, 9.53, 5.6], [7.68, 8.57, 3.76], [3.82, 7.48, 9.49], [7.97, 0.79, 6.79], [11.03, 4.77, 9.45], [1.45, 10.92, 7.87], [10.69, 5.45, 5.96], [9.52, 10.4, 1.47], [0.87, 2.33, 9.29], [0.95, 6.61, 2.11], [7.41, 6.21, 2.67], [5.92, 6.06, 9.73], [3.07, 5.58, 5.95], [7.9, 9.73, 9.68], [5.61, 3.07, 2.2], [3.82, 2.3, 4.05], [5.9, 8.17, 8.27], [5.93, 0.94, 8.43], [10.06, 3.3, 4.55], [5.8, 8.37, 10.73], [8.2, 5.24, 6.87], [10.86, 0.92, 3.63], [3.18, 2.6, 1.58], [4.59, 6.33, 1.69], [9.54, 7.54, 2.5], [7.75, 3.83, 0.58], [3.91, 9.91, 7.71], [2.95, 7.51, 3.31], [8.26, 7.7, 0.24], [11.05, 0.04, 10.02], [1.3, 6.61, 10.43], [6.67, 3.17, 7.38], [1.44, 9.1, 9.72], [6.95, 9.94, 1.05], [1.36, 3.64, 5.42], [4.96, 6.48, 4.19], [10.72, 3.22, 7.23], [0.95, 8.97, 3.19], [4.9, 2.72, 9.94], [1.85, 4.39, 7.87], [0.94, 8.05, 6.72], [6.08, 9.59, 6.11], [6.93, 3.97, 4.9], [1.01, 1.59, 0.62], [4.15, 7.74, 6.4], [10.18, 5.83, 0.47], [1.32, 4.22, 0.4], [5.63, 5.53, 6.56], [3.1, 0.6, 6.0], [4.68, 0.24, 10.47], [9.47, 7.51, 7.05], [9.34, 2.73, 2.2], [3.76, 3.11, 6.48]], "P": [[8.25, 7.24, 3.39], [1.64, 7.85, 2.48], [4.78, 1.32, 9.45], [5.32, 7.41, 9.57], [4.46, 7.21, 2.87]], "Si": [[4.41, 2.05, 2.54], [6.66, 1.57, 7.07], [1.61, 2.91, 1.35], [2.54, 4.12, 6.4], [10.67, 8.65, 6.74], [9.7, 7.34, 0.86], [0.36, 5.33, 10.9], [0.08, 1.56, 10.48], [2.98, 0.04, 7.52], [8.08, 11.04, 1.59], [7.37, 8.98, 10.93], [10.96, 3.87, 5.75], [1.17, 8.14, 10.99], [0.49, 3.65, 8.48], [0.5, 10.21, 8.95], [10.6, 2.42, 3.25], [6.85, 4.44, 6.41], [4.08, 1.82, 5.54], [5.03, 8.93, 7.1], [8.69, 2.56, 0.64], [9.27, 6.19, 6.18], [4.51, 6.3, 5.74]], "Y": [[6.15, 10.3, 3.99], [10.21, 10.11, 3.52], [7.43, 3.98, 2.9]]}}, "density": {"method": "The volume that VASP's r²SCAN+rVV10 gave after the learned potential's quench.", "known_error": "It was 4% from the measured density (root mean square) in 45 oxide glasses and dense films.", "g_per_cm3": 2.66}, "thermal_conductivity": {"method": "Calculated by the harmonic theory of Allen and Feldman, in r²SCAN+rVV10 without spin, by our plane-wave PAW DFT code. That relaxed the cell's atoms again at its volume, to 0.003 eV/Å, and found its force constants by perturbation theory, at 500 eV and Γ. They were interpolated to 4×4×4 wavevectors, with the long-ranged forces of the Born charges. A mode's diffusivity sums its couplings to the others by the heat flux, and we gave that sum's delta function a Gaussian's standard deviation of 1.4 meV, which is four spacings of the lower half of the modes. The modes have Bose–Einstein statistics, and the structure is frozen at every temperature. Anharmonicity, the long free paths of sound waves, any electrons' heat and a film's interfaces are left out.", "known_error": "It usually reads low, and it failed its check on films. For about 55 bulk oxide glasses at room temperature, it gave a median 0.8 of the measured value, and 0.65 to 1.1 for eight in ten. About a quarter of those were measured as diffusivities, which we multiplied by our own heat capacities. For 19 oxide and nitride films the median was 0.8 too, but that range was 0.5 to 1.6, and it predicted the changes between one laboratory's films no better than assuming none. In–Zn and In–Ga–Zn oxides read 0.45 to 0.75, and no oxide of Hf or Zr could be checked. Other temperatures are nearly unchecked, and the cold values can be much lower still, as Si₃N₄'s was at 100 K.", "at_300_k_w_per_m_k": 0.753, "along_x_y_and_z_at_300_k_w_per_m_k": [0.66, 0.823, 0.775], "by_temperature_w_per_m_k": {"100 K": 0.406, "150 K": 0.542, "200 K": 0.635, "250 K": 0.702, "300 K": 0.753, "400 K": 0.824, "500 K": 0.87, "600 K": 0.901}}, "dielectric_response": {"method": "Perturbation theory in r²SCAN+rVV10 by our DFT code, on a shifted 2×2×2 mesh, with the ions' part from the harmonic modes at Γ. One soft mode can dominate that part in a cell.", "known_error": "These weren't themselves checked against measurements. In 356 oxide cells both constants were a median 2% above those of a method in VASP, whose static constant erred by about 25% against measured oxides. That one was 1.6 to 1.8 times too high for five of nine films with much La or Zr, and only 0.4 to 0.6 of the four highest measured constants, those of Nb₂O₅, SrTa₂O₆, LaLuO₃ and a bismuth borate.", "electronic_dielectric_constant": 2.42, "static_dielectric_constant": 5.95, "mean_born_charges_e": {"Ca": 2.43, "O": -1.67, "P": 3.5, "Si": 3.22, "Y": 3.56}}, "run_times": ["r²SCAN+rVV10 relaxation, perturbation theory with a field and Allen–Feldman sums in our DFT code (99 atoms): 490 s on 16 vCPUs (AMD EPYC)."]}